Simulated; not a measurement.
{"formula": "K4Cu4OCl10", "space_group": "C2/c", "property": "Bader charges", "method": {"name": "r²SCAN+U (U = 3 eV on Cu), with Bader's analysis of the density", "program": "our DFT code", "known_error": "In our tests on over 100 crystals, our DFT code's and VASP's mean charges of an element differed by 0.01 e in the median, and by about 0.3 e at most, in perchlorates, where our DFT code's match a calculation with all the electrons."}, "notes": ["A Bader charge is not an oxidation state: in a salt it's usually smaller, and in an alloy it also counts how the atoms share the space.", "Our own script averages the atoms' charges, and gives any maximum of the density on a bond between two like atoms of a non-metal or metalloid to those atoms.", "The remaining notes are on the crystal's structure and ground state.", "In our tests on five chlorides and bromides, the gap in r²SCAN with a U was up to 1.5 eV too narrow.", "r²SCAN+U can choose the wrong magnetic order, or give one to a crystal that really has none."], "structure": {"cell": {"a": 14.686, "b": 14.936, "c": 8.907, "beta": 104.22}, "sites": [["K", "8f", 0.1276, 0.0756, 0.1303], ["K", "8f", 0.1577, 0.3731, 0.3774], ["Cu", "8f", 0.062, 0.2082, 0.6303], ["Cu", "8f", 0.0941, 0.3572, 0.8835], ["O", "4e", 0, 0.7171, 0.25], ["Cl", "4e", 0, 0.5215, 0.25], ["Cl", "4e", 0, 0.9148, 0.25], ["Cl", "8f", 0.0503, 0.276, 0.0841], ["Cl", "8f", 0.1223, 0.1171, 0.4784], ["Cl", "8f", 0.1966, 0.2948, 0.728], ["Cl", "8f", 0.2063, 0.4391, 0.0425]], "relaxed_in": "r²SCAN+U (U = 3 eV on Cu)", "starting_structure": "a measured one from the Crystallography Open Database"}, "values": {"mean_charges_e": {"K": 0.88, "Cu": 1.07, "O": -1.06, "Cl": -0.67}, "mean_basin_volumes_Å3": {"K": 21.7, "Cu": 11.6, "O": 10.7, "Cl": 32.7}}, "ground_state": {"method": "r²SCAN+U", "program": "our DFT code", "energy_above_hull_meV_per_atom": 0, "magnetic_order": "antiferromagnetic"}, "run_times": {"this_property": ["Our DFT code, r²SCAN+U single point with Bader charges (38 atoms, 48 k-points, spin-polarised): 2.9 min on 16 vCPUs (AMD EPYC)."]}}